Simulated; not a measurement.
{"formula": "Rh6In5Al", "space_group": "Cmmm", "property": "electric field gradients and quadrupole couplings", "method": {"name": "r²SCAN", "program": "dft", "known_error": "In our tests on 74 crystals, 83 quadrupole couplings of various elements lay typically 10% from the measured ones, and within 25% four times in five, though small ones can be far off."}, "notes": ["The gradients are for atoms at rest. Vzz is the tensor's principal value of largest size. A coupling is the size of eQVzz/h, for the isotope's tabulated quadrupole moment Q (Stone, IAEA, INDC(NDS)-0833, 2021). A site's number counts its element's sites in the structure's order.", "Spin–orbit coupling is left out, which can move the gradients at and beside In. In our tests it moved some heavy elements' by next to nothing, and Bi's in Bi₂Se₃ by over half."], "caution": "Some of these results are doubtful; see the notes after them.", "structure": {"cell": {"a": 4.494, "b": 13.497, "c": 6.312}, "sites": [["Rh", "4k", 0, 0, 0.2604], ["Rh", "8n", 0, 0.339, 0.2557], ["In", "2b", 0.5, 0, 0], ["In", "4i", 0, 0.1675, 0], ["In", "4j", 0, 0.1671, 0.5], ["Al", "2c", 0.5, 0, 0.5]], "relaxed_in": "r²SCAN", "starting_structure": "a calculated one from the Alexandria database"}, "values": {"sites": {"Rh1": {"Vzz_1e21_V_per_m2": -0.54, "asymmetry": 0.42}, "Rh2": {"Vzz_1e21_V_per_m2": 0.57, "asymmetry": 0.05}, "In1": {"Vzz_1e21_V_per_m2": 2.96, "asymmetry": 0.99, "isotope": "115In", "quadrupole_coupling_size_MHz": 55.3, "highest_NQR_line_MHz": 8.43}, "In2": {"Vzz_1e21_V_per_m2": -1.65, "asymmetry": 0.68, "isotope": "115In", "quadrupole_coupling_size_MHz": 30.8, "highest_NQR_line_MHz": 4.94}, "In3": {"Vzz_1e21_V_per_m2": -0.98, "asymmetry": 0.09, "isotope": "115In", "quadrupole_coupling_size_MHz": 18.2, "highest_NQR_line_MHz": 3.04}, "Al": {"Vzz_1e21_V_per_m2": -0.31, "asymmetry": 0.55, "Vzz_axis": "along b", "isotope": "27Al", "quadrupole_coupling_size_MHz": 1.11, "highest_NQR_line_MHz": 0.315}}}, "ground_state": {"method": "r²SCAN", "program": "dft", "energy_above_hull_meV_per_atom": 35, "magnetic_order": "none"}, "notes_on_the_results": {"notes": ["By Löwdin's projections, Al's p orbital along the axis of Vzz holds 0.70 electrons, and the two across it 0.70 each on average. These counts move charge from anions to cations, so they compare only between sites with like neighbours, and to about 0.03 electron. In our tests an imbalance of under 0.2 electron followed the gradient poorly.", "At Rh1, Rh2, In1, In2 and In3, a coarser mesh of k-points may change the gradient by up to a quarter, or by 0.04 × 10²¹ V/m² where it is small.", "Where the asymmetry is near 1, Vzz's sign and axis say little."]}, "run_times": {"this_property": ["r²SCAN single point with electric field gradients, 2 runs (12 atoms): 11 s (480 k-points) and 21 s (960 k-points) on 16 vCPUs (AMD EPYC).", "r²SCAN single point (12 atoms, 480 k-points): 16 s on 16 vCPUs (AMD EPYC).", "Together these used 13 vCPU-minutes."]}}